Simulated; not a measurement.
{"title": "On fluorinated bixbyite In₂O₃(111), with 3.4 F per nm², one In atom takes 2 dmae in exchange for the surface's halide", "sort": "ligand exchange", "process": "A model of a step in thermal atomic layer etching. Materials and reagents are varied systematically, so this pair needn't be a known or workable etch.", "surface": "fluorinated bixbyite In₂O₃(111), with 3.4 F per nm². The reacting atom is one of the top In atoms, chosen for its bonds to F. It starts with 3 O and 3 F as neighbours, of which no F is terminal.", "notation": "Each energy is that of its equation's right side less the left, so it's negative where energy is released. What isn't in square brackets is a gas. dmae is 2-dimethylaminoethoxide.", "series": [{"series": "On fluorides and fluorinated surfaces, a metal atom takes 2 dmae in exchange for the surface's halide", "what_changes": "the surface", "here": "fluorinated bixbyite In₂O₃(111), with 3.4 F per nm²"}, {"series": "On fluorinated bixbyite In₂O₃(111), with 3.4 F per nm², one In atom takes 2 of an anionic ligand in exchange for the surface's halide", "what_changes": "the ligand", "here": "dmae"}, {"series": "On fluorinated bixbyite In₂O₃(111), with 3.4 F per nm², one In atom takes one dmae after another", "what_changes": "their number", "here": 2}], "method": {"slab": "The slab was cut from the bulk crystal, with 3 trilayers, of which the lowest is held. Some of the top layer's O were each exchanged for two F, at places that were sought with the learned potential PET-MAD and ranked in r²SCAN+rVV10. Its back has the same ending, which is held too. For this record DFT relaxed all but the 43 held atoms of the slab's 126 (In₄₈O₆₆F₁₂), in a periodic cell of 14.32 by 14.32 Å at 120° (1.78 nm²) that is 27.5 Å high.", "dft": "Plane-wave PAW DFT in our DFT code, with a cutoff of 570 eV (around which the plane waves fade out), a 2×2 mesh of k-points shifted from Γ by 0.5 and 0.5 of a step, Gaussian smearing of 0.02 eV and a dipole correction. Each gas is one molecule in a box, at the same cutoff. Structures were converged on r²SCAN+rVV10's own forces, to 0.03 eV/Å unless a doubt says otherwise, by our optimiser, in which a learned potential only chooses the next point. Each energy is then a single point with a search for lower electronic states, magnetic ones included. The values in HSE06-D3(BJ), rev-vdW-DF2, RPBE and ωB97M-V are such single points on r²SCAN+rVV10's structures, and not those methods' own minima or saddles. RPBE has no dispersion term, so can put a state that dispersion binds, as it does a large adsorbed molecule, far too high.", "search": "Each changed surface was searched with the potential PET-MAD-S 1.6, learned from r²SCAN without spin, with D3(BJ) added, in 144 to 576 relaxations from random starts, short hot dynamics, ligands placed anew and hops of anions. Only forms in which every ligand is whole and bonded to the reacting atom, and no other metal atom has moved by over 1.6 Å, were counted. Those counts include a deeper search, from new starts and with more moves of anions, for the surface with 2 dmae on its In atom and 2 F fewer and the surface without its In atom and 3 F. The vacancy was also searched without the limit on moves, which gained 0.1 eV at most. More starts were then made from these states' forms and their relatives' (with other ligands, or more or fewer, on this slab or a like one), and most were first relaxed and ranked with a second learned potential. Such a start led DFT to the given form of [the surface with 2 dmae on its In atom and 2 F fewer]. This record's counts and times leave out that ranking, and the starts that weren't kept. Molecules' shapes and spins were searched with the learned potential OrbMol-v2. DFT relaxed the lowest one or few of each, and its own lowest is given. A lower form may exist."}, "known_errors": ["This sort missed our check against the temperatures at which chlorosilanes and TiCl₄ begin to etch fluoride powders, which tests only an order. Over 17 cases, the energy of an atom's whole removal from one flat face in r²SCAN+rVV10 put 28 of 38 like pairs (74%) in the measured order, where the mark was 75% and chance gives 50%. Those cases rest on seven slabs, and no other ligand or sort of surface was tested.", "A search with twice the effort and another seed led DFT to a form of one of the changed surfaces over 0.1 eV lower in 11 of 46 repeated cases (by up to 1.33 eV). Those repeats were made without any deeper search. On halides, slabs with 1.5 to 2.1 times the atoms changed 12 cases' energies by 0.076 eV on average (2.1% of their mean size), and by at most 0.22. VASP, on the same structures and where it found the same total moments, changed 26 cases' energies by 0.035 eV on average (1.3% of their mean size), and by at most 0.18. A finer k-mesh changed 24 cases' energies by 0.007 eV on average (0.2% of their mean size), and by at most 0.08.", "With two or more ligands on the atom, one search alone can miss a far lower form. ", "Molecules and crystals passed our check of the changes between like cases, against measured or tabulated enthalpies, which include the vibrations that these energies lack. r²SCAN+rVV10's mean errors, with their shares of the enthalpies' mean size, were 0.17 eV (5%) for 19 sublimations of halides, 0.10 eV (9%) for 13 gaseous dimers and adducts, 0.31 eV (33%) for 9 gas reactions that each exchange two to four F for Cl (half of it from InF₃ alone) and 0.33 eV (35%) for 4 reactions that form gaseous acetylacetonates. In the first two groups its values mostly lie above the enthalpies. On r²SCAN+rVV10's structures the four shares were 4, 8, 50 and 52% in HSE06-D3(BJ); 11, 10, 39 and 46% in rev-vdW-DF2; 43, 42, 41 and 53% in RPBE; 4, 5, 35 and 24% in ωB97M-V.", "Energies are electronic ones, extrapolated to no smearing, with no zero-point, thermal or entropy terms and no spin–orbit coupling. They hold for this slab and coverage, and the slab's size wasn't varied for this case.", "These are differences between minima. No barrier was calculated, nor any decomposition of the ligands, and each gas is the one written molecule, though some would condense or form larger ones."], "values": [{"quantity": "energy to take up the last ligand from its acid", "definition": "[the surface with 1 dmae on its In atom and 1 F fewer] + Hdmae → [the surface with 2 dmae on its In atom and 2 F fewer] + HF", "eV": {"r²SCAN+rVV10": -0.39, "HSE06-D3(BJ)": -0.49, "rev-vdW-DF2": -0.17, "RPBE": 1.23, "ωB97M-V": -0.46}, "agreement": "The 4 methods with dispersion agree on the sign, and span 0.32 eV, or 82% of r²SCAN+rVV10's value. RPBE, without dispersion, has the opposite sign to r²SCAN+rVV10."}, {"quantity": "energy for the atom to leave with its ligands", "definition": "[the surface with 2 dmae on its In atom and 2 F fewer] → [the surface without its In atom and 3 F] + InF(dmae)₂", "eV": {"r²SCAN+rVV10": 6.38, "HSE06-D3(BJ)": 6.14, "rev-vdW-DF2": 5.16, "RPBE": 1.76, "ωB97M-V": 6.58}, "agreement": "The 4 methods with dispersion agree on the sign, and span 1.42 eV, or 22% of r²SCAN+rVV10's value. RPBE, without dispersion, has the same sign as r²SCAN+rVV10."}, {"quantity": "energy for the atom to leave as its plain halide", "definition": "[the starting surface] → [the surface without its In atom and 3 F] + InF₃", "eV": {"r²SCAN+rVV10": 6.65, "HSE06-D3(BJ)": 6.17, "rev-vdW-DF2": 5.54, "RPBE": 3.88, "ωB97M-V": 6.68}, "agreement": "The 4 methods with dispersion agree on the sign, and span 1.14 eV, or 17% of r²SCAN+rVV10's value. RPBE, without dispersion, has the same sign as r²SCAN+rVV10."}, {"quantity": "energy of the whole removal from this site", "definition": "[the starting surface] + 2 Hdmae → [the surface without its In atom and 3 F] + InF(dmae)₂ + 2 HF", "eV": {"r²SCAN+rVV10": 5.26, "HSE06-D3(BJ)": 4.91, "rev-vdW-DF2": 4.36, "RPBE": 3.42, "ωB97M-V": 5.33}, "agreement": "The 4 methods with dispersion agree on the sign, and span 0.97 eV, or 18% of r²SCAN+rVV10's value. RPBE, without dispersion, has the same sign as r²SCAN+rVV10."}], "notes": ["In the search for the surface with 2 dmae on its In atom and 2 F fewer, the learned potential met a form 0.23 eV below the given one, in which a ligand broke up or bonded to another atom than a metal's, and which DFT didn't calculate. That form was passed over, so the state may be metastable.", "With 2 dmae, 2 of the surface's own F have gone to new sites, and that state's energy includes this, on which the methods can differ much."], "states": {"about": "All of these are r²SCAN+rVV10's, unless a key names another method. An atom's number is its place in the cell, and a bonded neighbour is any atom within about 1.3 times the sum of the covalent radii. A slab's gap and edges are those of the whole thin slab at its k-points, surface states and underside included, so they aren't the material's own. Those points omit Γ, so they can overstate even the slab's gap, and serve only to compare states. Where a molecule has no bound empty level, its LUMO is a state of its box. The dipole is the whole cell's, and is positive where its positive end is on top. Numbers differ from state to state. Positions are those of the reacting atom, its ligands and their bonded neighbours, or of the atoms around a vacancy, with the vacuum along +z.", "each": [{"state": "the starting surface", "formula": "In₄₈O₆₆F₁₂", "bonded_neighbours_Å": {"In102": "O85 2.11, O86 2.11, O84 2.11, F122 2.22, F123 2.22, F121 2.22"}, "bonds_that_tie_it_to_the_surface_Å": {"In102": [2.11, 2.11, 2.11, 2.22, 2.22, 2.22]}, "bader_charges_e": {"In102": 2.03}, "gap_eV": {"r²SCAN+rVV10": 1.99, "HSE06-D3(BJ)": 2.96}, "band_edges_from_the_vacuum_eV": {"r²SCAN+rVV10": {"highest_filled": -7.25, "lowest_empty": -5.26}, "HSE06-D3(BJ)": {"highest_filled": -7.94, "lowest_empty": -4.98}}, "dipole_e_Å": 0.04, "positions_Å": "O84 15.99 0.97 12.30; O85 14.33 -1.93 12.30; O86 12.65 0.96 12.30; In102 14.32 0.00 13.16; F121 14.38 1.89 14.32; F122 12.66 -0.89 14.32; F123 15.92 -0.99 14.32"}, {"state": "the surface with 1 dmae on its In atom and 1 F fewer", "formula": "In₄₈C₄H₁₀NO₆₇F₁₁", "other_starts_relaxed_by_dft_lie_higher_by_eV": [0.0, 0.23, 0.32], "bonded_neighbours_Å": {"In102": "O84 2.10, O86 2.11, O85 2.12, O126 2.18, F121 2.27, F122 2.27"}, "bonds_that_tie_it_to_the_surface_Å": {"In102": [2.1, 2.11, 2.12, 2.27, 2.27]}, "ligands'_bonds_to_metal_atoms_Å": ["dmae: O126–In101 2.33, O126–In102 2.18, O126–In111 2.51, N129–In111 2.42"], "rise_from_its_starting_place_Å": -0.08, "bader_charges_e": {"In102": 1.99, "O126": -1.21, "N129": -1.05, "sum over the ligands": -0.52}, "gap_eV": {"r²SCAN+rVV10": 2.0, "HSE06-D3(BJ)": 2.97}, "dipole_e_Å": 0.85}, {"state": "the surface with 2 dmae on its In atom and 2 F fewer", "formula": "In₄₈C₈H₂₀N₂O₆₈F₁₀", "other_starts_relaxed_by_dft_lie_higher_by_eV": [0.19, 0.27, 0.35, 0.35, 0.38, 0.46], "bonded_neighbours_Å": {"In102": "O86 2.09, O85 2.11, O84 2.12, O125 2.19, O141 2.28, F121 2.24"}, "bonds_that_tie_it_to_the_surface_Å": {"In102": [2.09, 2.11, 2.12, 2.24]}, "ligands'_bonds_to_metal_atoms_Å": ["dmae: O125–In99 2.43, O125–In102 2.19, O125–In110 2.39, N128–In110 2.39", "dmae: O141–In100 2.33, O141–In102 2.28, O141–In109 2.36, N144–In109 2.42"], "rise_from_its_starting_place_Å": -0.03, "bader_charges_e": {"In102": 1.99, "O125": -1.22, "N128": -1.07, "O141": -1.23, "N144": -1.07, "sum over the ligands": -1.15}, "gap_eV": {"r²SCAN+rVV10": 2.04, "HSE06-D3(BJ)": 3.0}, "band_edges_from_the_vacuum_eV": {"r²SCAN+rVV10": {"highest_filled": -5.87, "lowest_empty": -3.83}, "HSE06-D3(BJ)": {"highest_filled": -6.55, "lowest_empty": -3.54}}, "dipole_e_Å": 1.4, "positions_Å": "O84 15.96 0.97 12.26; O85 14.30 -1.91 12.30; O86 12.63 0.94 12.24; In99 17.83 -0.13 13.11; In100 12.67 3.04 13.03; In102 14.28 0.03 13.13; In109 16.19 2.83 13.38; In110 15.82 -3.04 13.51; F121 12.64 -0.86 14.38; O125 15.88 -0.81 14.38; C126 15.71 -0.72 15.79; C127 15.29 -2.06 16.35; N128 16.18 -3.13 15.87; C129 17.57 -2.84 16.28; C130 15.72 -4.40 16.48; H131 16.65 -0.38 16.25; H132 14.94 0.01 16.04; H133 15.30 -2.02 17.45; H134 14.27 -2.29 16.02; H135 17.97 -1.99 15.71; H136 18.17 -3.72 16.08; H137 17.60 -2.59 17.35; H138 16.34 -5.21 16.10; H139 14.67 -4.54 16.22; H140 15.82 -4.34 17.57; O141 14.24 1.94 14.36; C142 14.02 2.31 15.72; C143 15.32 2.71 16.38; N144 16.04 3.75 15.62; C145 15.32 5.03 15.70; C146 17.39 3.92 16.19; H147 13.57 1.48 16.28; H148 13.29 3.13 15.77; H149 15.99 1.85 16.43; H150 15.13 3.06 17.40; H151 15.27 5.38 16.74; H152 14.30 4.93 15.32; H153 15.85 5.80 15.12; H154 17.33 4.23 17.24; H155 17.92 2.97 16.12; H156 17.95 4.68 15.64"}, {"state": "Hdmae", "formula": "C₄H₁₁NO", "bonded_neighbours_Å": {"H1": "O2 0.97"}, "bader_charges_e": {"H1": 0.57, "O2": -1.14, "N5": -1.05}}, {"state": "HF", "formula": "HF", "bonded_neighbours_Å": {"H1": "F2 0.92"}, "bader_charges_e": {"H1": 0.72, "F2": -0.72}}, {"state": "the surface without its In atom and 3 F", "formula": "In₄₇O₆₆F₉", "other_starts_relaxed_by_dft_lie_higher_by_eV": [0.38, 0.4, 0.47], "bonded_neighbours_Å": {"O86": "In110 2.06, In61 2.08, In100 2.13", "O85": "In109 2.06, In59 2.08, In101 2.13", "O84": "In108 2.06, In60 2.08, In99 2.13", "F120": "In110 2.12, In101 2.21", "F121": "In109 2.12, In99 2.21", "In110": "O86 2.06, O92 2.15, O89 2.15, O117 2.16, F120 2.12", "In109": "O85 2.06, O91 2.15, O88 2.15, O119 2.16, F121 2.12", "In108": "O84 2.06, O90 2.15, O87 2.15, O118 2.16, F122 2.12"}, "gap_eV": {"r²SCAN+rVV10": 1.71, "HSE06-D3(BJ)": 2.71}, "dipole_e_Å": 0.43, "positions_Å": "O84 16.06 0.93 12.23; O85 14.26 -1.97 12.23; O86 12.65 1.04 12.23; In108 16.14 2.71 13.27; In109 15.75 -2.93 13.27; In110 11.07 0.22 13.27; F120 12.13 -1.15 14.48; F121 16.41 -1.32 14.48"}, {"state": "InF(dmae)₂", "formula": "InC₈H₂₀N₂O₂F", "bonded_neighbours_Å": {"In1": "F2 2.00, O3 2.05, O19 2.05, N22 2.31, N6 2.31"}, "bader_charges_e": {"In1": 1.9, "F2": -0.78, "O3": -1.19, "N6": -1.09, "O19": -1.19, "N22": -1.09}, "homo_lumo_gap_eV": {"r²SCAN+rVV10": 4.87, "HSE06-D3(BJ)": 5.8}, "positions_Å": "In1 9.11 9.21 9.98; F2 10.87 8.57 9.25; O3 7.99 7.79 10.94; C4 7.14 7.07 10.11; C5 7.61 7.06 8.65; N6 7.90 8.43 8.17; C7 8.70 8.41 6.94; C8 6.68 9.22 7.99; H9 7.09 6.02 10.43; H10 6.11 7.46 10.16; H11 6.86 6.58 8.00; H12 8.54 6.50 8.58; H13 8.15 7.91 6.13; H14 9.64 7.90 7.13; H15 8.92 9.44 6.65; H16 6.96 10.24 7.73; H17 6.06 8.79 7.20; H18 6.11 9.25 8.92; O19 8.69 11.19 9.66; C20 9.17 12.04 10.65; C21 10.35 11.45 11.43; N22 10.05 10.09 11.90; C23 11.27 9.37 12.30; C24 9.07 10.09 13.00; H25 8.37 12.32 11.36; H26 9.52 12.98 10.21; H27 10.64 12.10 12.27; H28 11.21 11.36 10.75; H29 11.00 8.36 12.62; H30 11.94 9.30 11.44; H31 11.77 9.89 13.13; H32 8.82 9.06 13.25; H33 9.48 10.60 13.88; H34 8.16 10.60 12.68"}, {"state": "InF₃", "formula": "InF₃", "bonded_neighbours_Å": {"In1": "F4 1.92, F3 1.92, F2 1.92"}, "bader_charges_e": {"In1": 2.05, "F4": -0.68}}]}, "run_times": ["r²SCAN+rVV10 relaxation in our DFT code, with the learned potential PET-MAD choosing the steps, 20 runs (122 to 156 atoms): 87 to 336 s each on 16 vCPUs (AMD EPYC, AMD EPYC 9755, Intel Xeon).", "r²SCAN+rVV10 single point in our DFT code, with a search for lower electronic states, 20 runs (122 to 156 atoms): 194 to 751 s each on 16 vCPUs (AMD EPYC, AMD EPYC 9755, Intel Xeon, Intel Xeon 6975P-C).", "search for low forms with the learned potential PET-MAD and D3(BJ), 7 runs (122 to 156 atoms): 1,257 to 3,912 s each on 16 vCPUs (AMD EPYC, Intel Xeon).", "search for low forms with the learned potential PET-MAD and D3(BJ) (126 atoms): 1,986 s on 32 vCPUs (AMD EPYC).", "rev-vdW-DF2 single point in our DFT code, with a search for lower electronic states, 5 runs (122 to 156 atoms): 163 to 418 s each on 16 vCPUs (AMD EPYC, AMD EPYC 9755).", "RPBE single point in our DFT code, with a search for lower electronic states, 5 runs (122 to 156 atoms): 143 to 382 s each on 16 vCPUs (AMD EPYC, AMD EPYC 9755).", "HSE06-D3(BJ) single point in our DFT code, with a search for lower electronic states, 2 runs (122 to 126 atoms): 30 to 31 s each on one H200.", "ωB97M-V single point in our DFT code, with a search for lower electronic states, 2 runs (122 to 126 atoms): 99 to 112 s each on one H200.", "HSE06-D3(BJ) single point in our DFT code, with a search for lower electronic states, 3 runs (122 to 156 atoms): 34 to 42 s each on one H100.", "ωB97M-V single point in our DFT code, with a search for lower electronic states, 3 runs (122 to 156 atoms): 114 to 124 s each on one H100.", "search for a molecule's low forms with the learned potential OrbMol-v2, 4 runs (2 to 34 atoms): 16 to 162 s each on 8 vCPUs (AMD EPYC).", "r²SCAN+rVV10 relaxation of a molecule in our DFT code, with the learned potential OrbMol-v2 choosing the steps, 4 runs (2 to 34 atoms): 12 to 56 s each on 16 vCPUs (AMD EPYC).", "r²SCAN+rVV10 single point of a molecule in our DFT code, with a search for lower electronic states, 3 runs (2 to 17 atoms): 32 to 51 s each on 8 vCPUs (AMD EPYC).", "rev-vdW-DF2 single point of a molecule in our DFT code, with a search for lower electronic states, 3 runs (2 to 17 atoms): 18 to 31 s each on 8 vCPUs (AMD EPYC).", "RPBE single point of a molecule in our DFT code, with a search for lower electronic states, 3 runs (2 to 17 atoms): 9 to 18 s each on 8 vCPUs (AMD EPYC).", "HSE06-D3(BJ) single point of a molecule in our DFT code, with a search for lower electronic states (17 atoms): 17 s on one H200.", "ωB97M-V single point of a molecule in our DFT code, with a search for lower electronic states (17 atoms): 19 s on one H200.", "HSE06-D3(BJ) single point of a molecule in our DFT code, with a search for lower electronic states, 2 runs (2 to 4 atoms): 19 to 23 s each on 8 vCPUs (AMD EPYC).", "ωB97M-V single point of a molecule in our DFT code, with a search for lower electronic states, 2 runs (2 to 4 atoms): 58 to 66 s each on 8 vCPUs (AMD EPYC).", "r²SCAN+rVV10 single point of a molecule in our DFT code, with a search for lower electronic states (34 atoms): 88 s on 16 vCPUs (Intel Xeon).", "rev-vdW-DF2 single point of a molecule in our DFT code, with a search for lower electronic states (34 atoms): 76 s on 16 vCPUs (AMD EPYC 9755).", "RPBE single point of a molecule in our DFT code, with a search for lower electronic states (34 atoms): 47 s on 16 vCPUs (AMD EPYC 9755).", "HSE06-D3(BJ) single point of a molecule in our DFT code, with a search for lower electronic states (34 atoms): 82 s on 16 vCPUs (AMD EPYC).", "ωB97M-V single point of a molecule in our DFT code, with a search for lower electronic states (34 atoms): 257 s on 16 vCPUs (Intel Xeon)."]}